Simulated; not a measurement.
{"formula": "Ca3TiNb3N8", "space_group": "R-3m", "property": "orbital make-up of the electronic states", "method": {"name": "r²SCAN, with Löwdin's projections of the states", "program": "our DFT code", "known_error": "In our tests on 61 crystals, our DFT code and VASP agreed within 0.05 eV on a centre and 1 point on a share nine times in ten, but another choice of orbitals often changes a share by 10 to 60% of itself, and typically moves a centre by 0.1 eV, or by 0.3 for an early metal's d and 0.7 for a metal's p."}, "notes": ["Our DFT code projects the states on free atoms' orbitals, made orthogonal by Löwdin's method, and our own script averages over energy, so counts and shares are approximate.", "A shell's centre is the mean energy of the middle 80% of its filled states, over all its element's atoms, and its marks are the means around their 10% and 90% points. Its count includes its share of the bonds, so a formally empty shell has one too.", "What a shell has below the lowest energy that is counted, as in the 2s bands of N, O and F, is left out, so its count can be short.", "Energies are from the Fermi level, and states are counted down to −12 eV. A shell may have gaps between its marks, so its centre is a mean and needn't be a level. Weight in a distant band can pull a mark far out, and the centre too.", "Densities of states are of both spins, and are converged to about 5%, except beside narrow peaks and in dips. Those at the Fermi level are averaged over about 0.1 eV, so beside a steep edge they take in its tail.", "The rest of the states lies in shells that aren't named, such as most elements' outer s, or in no orbital, as between the atoms. Most metals' empty p shells aren't projected on, so their neighbours' counts and shares take in part of that weight.", "The empty d shell of Ca is projected on for the shares, and not for the counts.", "The d shell of Ca is wide enough to take in part of the neighbours' states, so its weight at the Fermi level can be too high."], "values": {"filled_shells": {"Ti 3d": {"electrons_per_atom": 2.2, "centre_eV": -4.01, "lower_mark_eV": -5.5, "upper_mark_eV": -2.4}, "Nb 4d": {"electrons_per_atom": 2.9, "centre_eV": -4.69, "lower_mark_eV": -6.0, "upper_mark_eV": -2.0}, "N 2p": {"electrons_per_atom": 4.3, "centre_eV": -3.82, "lower_mark_eV": -5.6, "upper_mark_eV": -2.0}}, "states_at_the_fermi_level_per_eV_per_atom": 0.17, "mean_states_per_eV_per_atom_in_ranges_from_the_fermi_level": {"−1.5 to 0 eV": 0.085, "−0.3 to 0 eV": 0.14, "0 to 0.3 eV": 0.21, "0 to 1.5 eV": 0.37}, "shares_at_the_fermi_level_percent": {"Nb 4d": 50, "N 2p": 23, "Ca 3d": 17, "Ti 3d": 6, "the rest": 5}, "states_at_the_fermi_level_per_eV_per_atom_of_its_element": {"Ca 3d": 0.14, "Ti 3d": 0.14, "Nb 4d": 0.42, "N 2p": 0.071}}, "structure": {"cell": {"a": 6.23, "c": 16.746}, "sites": [["Ca", "9d", 0.5, 0, 0.5], ["Ti", "3a", 0, 0, 0], ["Nb", "9e", 0.5, 0, 0], ["N", "6c", 0, 0, 0.2615], ["N", "18h", 0.1649, 0.8351, 0.0659]], "relaxed_in": "r²SCAN", "starting_structure": "a calculated one from the Alexandria database"}, "ground_state": {"method": "r²SCAN", "program": "our DFT code", "energy_above_hull_meV_per_atom": 41, "magnetic_order": "none"}, "notes_on_the_results": {"notes": ["Within 1.5 eV of the Fermi level the density of states, per eV and atom and averaged over about 0.1 eV, is highest (0.67) at +1.05 eV. It stays above half of that from +0.73 to +1.33 eV. Within 1.5 eV of the Fermi level it is lowest (0.003) at −1.00 eV."]}, "run_times": {"this_property": ["Our DFT code, r²SCAN single point with density of states, 2 runs (15 atoms, 7×7×7 k-mesh, 13×13×13 k-mesh for the density of states): 23 s each on 16 vCPUs (AMD EPYC).", "Of these, the runs added for the analysis of the shells (methods run: r²SCAN) used 6.1 vCPU-minutes.", "Of these, the runs added for the analysis of the Fermi level (methods run: r²SCAN) used 6.1 vCPU-minutes.", "A calculation may also rest on runs that weren't added for it."]}}